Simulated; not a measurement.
{"formula": "CuScO2", "space_group": "P6_3/mmc", "property": "surface energy and band edges", "of": {"face": "(1 0 -1 0)", "termination": "CuO2, with 2 Sc at 0.93 Å beneath it as cut"}, "method": {"name": "r²SCAN on a slab, with HSE06 for the band edges that are marked so", "program": "dft", "known_error": "In our tests on ten faces, ionisation energies were on average 0.4 eV off in HSE06 and 0.8 in r²SCAN, and up to 1.1 and 1.7 too low (MgO), and seven faces' affinities 0.3 and 0.4 eV off on average, and up to 0.9 and 1.2; the surface energy is untested."}, "notes": ["The band edges are the crystal's own, and leave out the face's states in the gap.", "The cut breaks 11.0 Sc–O (2.12 Å) bonds per nm², for the two new faces together.", "The slab is bare and stoichiometric. A learned potential (PET-OMat) chose its cut and starting positions, from which r²SCAN relaxed it, with its middle held. A reconstruction may have been missed.", "The remaining notes are on the crystal's structure and ground state.", "r²SCAN binds monovalent Cu in oxides too weakly against divalent Cu and the metal, by about 0.1 eV for each Cu atom in our test against measurement. So it makes Cu₂O unstable against CuO and Cu, though the real one is stable.", "r²SCAN puts Cu's and Ag's filled d levels too high, so such a compound's gap is typically 0.8 to 1.5 eV too narrow, and can close."], "structure": {"cell": {"a": 3.216, "c": 11.351}, "sites": [["Cu", "2c", "1/3", "2/3", 0.25], ["Sc", "2a", 0, 0, 0], ["O", "4f", "1/3", "2/3", 0.0895]], "relaxed_in": "r²SCAN", "starting_structure": "a measured one from the Crystallography Open Database", "slab": {"atoms": 48, "thickness_A": 16.7, "surface_cell": {"a": 3.22, "b": 11.35, "gamma": 90.0}}}, "values": {"surface_energy_J_per_m2": 0.92, "ionisation_energy_eV": 5.07, "electron_affinity_eV": 2.5, "ionisation_energy_hse06_eV": 5.74, "electron_affinity_hse06_eV": 2.07, "gap_at_face_eV": 2.38, "filled_surface_states_above_valence_top_eV": 0.19, "tensile_surface_stress_averaged_over_directions_N_per_m": 0.6, "outer_atoms_move_out_from_slab_middle_A": {"Cu": -0.14, "O": -0.09}}, "ground_state": {"method": "r²SCAN", "program": "dft", "energy_above_hull_meV_per_atom": 12, "magnetic_order": "none"}, "run_times": {"this_property": ["The learned potential PET-OMat, first guess at the structure, which DFT may not use (8 atoms): 9 s on 4 vCPUs (Intel Xeon).", "The learned potential PET-OMat, screening and relaxations of candidate slabs, 3 runs (at most 128 atoms): from 50 s (1 face) to 9.5 min (13 faces) on 16 vCPUs, summing to 12 min.", "r²SCAN relaxation in a fixed cell, 6 runs (cell with vacuum): from 52 s (48 atoms, 10 k-points, 4 steps) to 8.9 min (120 atoms, 4 k-points, 4 steps) on 16 vCPUs, summing to 27 min.", "r²SCAN single point, 5 runs: from 16 s (8 atoms, 138 k-points) to 1.7 min (32 atoms, 8 k-points, cell with vacuum) on 4 vCPUs (Intel Xeon), summing to 3.9 min.", "r²SCAN single point, 7 runs (cell with vacuum): from 41 s (48 atoms, 14 k-points) to 3.0 min (120 atoms, 6 k-points) on 16 vCPUs, summing to 10 min.", "r²SCAN single point with band energies, 3 runs (cell with vacuum): from 1.8 min (48 atoms, 14 k-points, bands at 23 k-points) to 8.3 min (120 atoms, 6 k-points, bands at 14 k-points) on 16 vCPUs, summing to 16 min.", "r²SCAN single point with band energies (8 atoms, 98 k-points, bands at 1 k-point): 4 s on 4 vCPUs (Intel Xeon).", "HSE06 single point with band energies (8 atoms, 98 k-points, bands at 4 k-points): 27 s on 16 vCPUs (AMD EPYC).", "HSE06 single point (32 atoms, 8 k-points, cell with vacuum): 4.0 min on 16 vCPUs (AMD EPYC).", "HSE06 single point, 2 runs (4 k-points, cell with vacuum): 23 min (64 atoms) and 2.3 h (80 atoms) on 32 vCPUs (AMD EPYC).", "Together these used 103 vCPU-hours.", "These runs were for 3 cuts of its faces together."]}}